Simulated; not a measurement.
{"formula": "BiGaO3", "space_group": "R3c", "property": "Seebeck coefficient against doping and temperature", "of": {"carriers": "holes"}, "method": {"name": "Boltzmann equation at a constant relaxation time, on HSE06's bands with spin–orbit coupling, as our own script fitted them to its levels and r²SCAN's", "program": "The DFT code and BoltzTraP2 26.3.1", "known_error": "In our only tests with gaps over 1 eV in r²SCAN, on three oxides and TiCoSb, whose gaps reach 2.2 eV, it fell short of all 14 measured coefficients, typically by a third."}, "notes": ["BoltzTraP2 interpolated the bands from 336 k-points that symmetry leaves distinct, and misses further points near the edges by about 1 meV.", "Each mass is that of one parabolic band with as many holes and the same conductivity or Seebeck coefficient.", "The values without an axis are for grains of all orientations side by side.", "While one sign of carrier conducts, the coefficient depends on how the relaxation time changes with energy, and not on its length. The second set of values has scattering in proportion to the density of states, which in doped crystals missed measurements by more, nearly always falling short, and sometimes had the wrong sign.", "Doping only moves the Fermi level in the static crystal's bands, which is crude at 10²¹ per cm³. Phonon drag and polarons are left out, and whether the crystal can be so doped or so heated isn't calculated.", "The remaining notes are on the crystal's structure and ground state.", "With spin–orbit coupling a gap in r²SCAN is usually too narrow, so it needn't be nearer the real one than the gap without."], "caution": "Some of these results are doubtful; see the notes after them.", "structure": {"cell": {"a": 5.528, "c": 13.744}, "sites": [["Bi", "6a", 0, 0, 0], ["Ga", "6a", 0, 0, 0.2228], ["O", "18b", 0.1174, 0.3508, 0.2878]], "relaxed_in": "r²SCAN", "starting_structure": "a calculated one from the Materials Project"}, "values": {"net_doping_per_cm3": [1e+18, 1e+19, 1e+20, 1e+21], "seebeck_coefficient_microvolt_per_K": {"300 K": [728, 530, 335, 158], "600 K": [817, 618, 421, 227], "900 K": [853, 655, 456, 259]}, "seebeck_coefficient_with_scattering_by_density_of_states_microvolt_per_K": {"300 K": [642, 444, 253, 101], "600 K": [760, 561, 365, 182], "900 K": [822, 624, 426, 236]}, "seebeck_coefficient_by_axis_microvolt_per_K": {"a": {"300 K": [730, 532, 337, 159], "600 K": [816, 618, 420, 226], "900 K": [851, 652, 454, 256]}, "c": {"300 K": [724, 526, 331, 156], "600 K": [818, 620, 422, 230], "900 K": [858, 659, 461, 264]}}, "conductivity_over_relaxation_time_1e18_per_ohm_m_s": {"300 K": [0.014, 0.14, 1.4, 13], "600 K": [0.011, 0.11, 1.1, 11], "900 K": [0.0094, 0.094, 0.94, 9.1]}, "conductivity_over_relaxation_time_by_axis_1e18_per_ohm_m_s": {"a": {"300 K": [0.014, 0.14, 1.4, 13], "600 K": [0.011, 0.11, 1.1, 11], "900 K": [0.0095, 0.095, 0.95, 9.1]}, "c": {"300 K": [0.014, 0.14, 1.4, 12], "600 K": [0.011, 0.11, 1.1, 10], "900 K": [0.0093, 0.093, 0.92, 8.9]}}, "fermi_level_below_the_valence_band_top_eV": {"300 K": [-0.15, -0.09, -0.03, 0.05], "600 K": [-0.37, -0.25, -0.13, 0.0], "900 K": [-0.6, -0.42, -0.24, -0.06]}, "conductivity_mass_in_electron_masses": {"300 K": [2.0, 2.0, 2.0, 2.2], "600 K": [2.5, 2.5, 2.5, 2.6], "900 K": [3.0, 3.0, 3.0, 3.1]}, "seebeck_mass_in_electron_masses": {"300 K": [6.2, 6.2, 6.2, 6.6], "600 K": [6.1, 6.1, 6.1, 6.1], "900 K": [5.4, 5.4, 5.4, 5.2]}, "highest_power_factor_over_relaxation_time_1e10_W_per_m_K2_s": {"300 K": 32, "600 K": 55, "900 K": 61}, "doping_at_that_power_factor_per_cm3": {"300 K": 1e+21, "600 K": 1e+21, "900 K": 1e+21}, "seebeck_coefficient_at_that_power_factor_microvolt_per_K": {"300 K": 158, "600 K": 227, "900 K": 259}, "gap_of_these_bands_eV": 3.86}, "ground_state": {"method": "r²SCAN", "program": "dft", "energy_above_hull_meV_per_atom": 51, "magnetic_order": "none"}, "notes_on_the_results": {"notes": ["The bands are r²SCAN's, corrected by a fit to HSE06's own levels at 54 k-points. Near the edges the fit misses a point that is left out of it by about 3 meV, on average.", "The bands have a gap of 3.86 eV, against a gap of 3.17 eV in r²SCAN with spin–orbit coupling.", "Within 0.3 eV of their top, the valence bands have maxima at a point near k = (0, 0.26, 1.2) (6 valleys, in one spin–orbit branch), at a point near k = (0, 0.27, 1.23) (6 valleys, in one spin–orbit branch, 0.03 eV lower) and at a point near k = (0.12, 0.12, 1.5) (one valley, 0.09 eV lower). Here k is in the reciprocal axes of the conventional cell. Valleys with a barrier of under 15 meV between them count as one. Where the coupling parts the spins, a valley that is named for a point may lie beside it.", "The highest power factor is sought among the dopings of 10¹⁷ to 10²¹ per cm³ that give the coefficient the carriers' own sign, and leave the Fermi level within 0.5 eV of the gap. At 300, 600 and 900 K it is still rising at one of those limits.", "The remaining notes are on the crystal's structure and ground state.", "Another structure of this formula, a measured one (COD 4002370) in space group Pcca, lies 35 meV per atom below the crystal.", "Without spin–orbit coupling, a wide gap in r²SCAN of an oxide of Bi is typically within about 10% of the measured edge of absorption."]}, "run_times": {"this_property": ["r²SCAN+SOC single point with band energies, 4 runs (10 atoms, 4×4×4 k-mesh): from 8 s (bands at 44 k-points) to 25 s (bands at 123 k-points) on 16 vCPUs (AMD EPYC), summing to 65 s.", "r²SCAN+SOC single point with band energies, 2 runs (10 atoms, 4×4×4 k-mesh): 29 s (bands at 6 k-points) and 31 s (bands at 8 k-points) on 4 vCPUs (Intel Xeon).", "Gaussian-process model of a hybrid's correction to the bands, 3 runs: 2 to 3 s each on 4 vCPUs (AMD EPYC), summing to 7 s.", "HSE06+SOC single point with band energies, 2 runs (10 atoms, 3×3×3 k-mesh, light settings): 2.0 min (bands at 28 k-points) and 2.7 min (bands at 20 k-points) on 16 vCPUs.", "BoltzTraP2, band interpolation and Boltzmann transport (10 atoms, 16 bands, 336 irreducible k-points): 11 s on 4 vCPUs (AMD EPYC).", "BoltzTraP2, band interpolation and search for valleys (10 atoms, 16 bands, 336 irreducible k-points): 4 s on 4 vCPUs (AMD EPYC).", "Together these used 98 vCPU-minutes."]}}